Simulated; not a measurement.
{"formula": "C10H14O5", "space_group": "Cc", "property": "relaxed structure and formation energy", "method": {"name": "r²SCAN+rVV10", "program": "dft", "known_error": "On molecular and organic crystals with hydrogen in our tests, none with a Hubbard U, it put 14 formation energies 0.1 eV per atom below their measured enthalpies, and made volumes 5% too small, on average. Its competing phases and elements may have used any of our builds. Put on one zero, their energies agreed within 0.13 meV per atom in nine of ten, but about one magnetic run in fifty ended in another state."}, "notes": ["The hull is built from a list of measured and predicted phases of these elements, in the same method. Most of those were relaxed by a learned potential and then loosely by DFT, which in a few left the potential's cell as it was.", "The formation energy leaves out zero-point energy, which matters with so much hydrogen.", "The cohesive energy is relative to free atoms, and not to free molecules.", "An organic compound can lie far above the hull and still keep, since its bonds change only over high barriers.", "The groups are judged by their atoms' distances, and leave out bonds to metals.", "A label such as C1 counts that element's sites, in the structure's order.", "The formation energy is relative to graphite, H₂ molecules and O₂ molecules.", "Our list of phases has no other structure of this formula, so none was compared.", "In a crystal of molecules, the gap in r²SCAN+rVV10 was typically 35 to 45% narrower than by G₀W₀ in our tests."], "values": {"formation_energy_eV_per_atom": -0.418, "energy_above_hull_meV_per_atom": 179, "cohesive_energy_eV_per_atom": 4.7, "band_gap_eV": 4.17, "gap_is_direct": true, "least_direct_gap_eV": 4.17, "density_g_per_cm3": 1.51, "volume_Å3_per_atom": 8.12, "magnetic_order": "none", "covalent_groups_of_non_metals_per_formula_unit": {"C10H14O5": 1}, "dimensions_of_bonding": 0, "is_polar": true, "nearest_neighbours_Å": {"C–H": 1.09, "C–O": 1.21}, "neighbours": {"C1, C3 and C10": "2 H at 1.09 Å (107 to 108° apart) and 2 C at 1.52 to 1.54 Å (C–C–C 111 to 112°)", "C2": "1 O at 1.22 Å and 2 C at 1.52 Å", "C4 and C9": "1 H at 1.10 Å and 3 C at 1.51 to 1.54 Å", "C5 and C8": "2 O at 1.21 to 1.33 Å (124° apart) and 1 C at 1.51 Å", "C6 and C7": "3 H at 1.09 Å and 1 O at 1.45 Å", "H1, H2, H3, H4, H5, H6, H7, H8, H9, H10, H11, H12, H13 and H14": "1 C at 1.09 to 1.10 Å", "O1, O3 and O4": "1 C at 1.21 to 1.22 Å", "O2 and O5": "2 C at 1.33 to 1.45 Å (115° apart)"}, "lowest_mixture_of_other_formulas": [{"formula": "H2O", "space_group": "R-3", "share_of_atoms": 0.517, "formation_energy_eV_per_atom": -1.067, "structure_is_from": "the Materials Project"}, {"formula": "C", "share_of_atoms": 0.31}, {"formula": "CH4", "space_group": "I-43m", "share_of_atoms": 0.172, "formation_energy_eV_per_atom": -0.258, "structure_is_from": "the Materials Project"}], "energy_above_that_mixture_meV_per_atom": 179}, "structure": {"cell": {"a": 19.103, "b": 4.556, "c": 11.294, "beta": 106.64}, "sites": [["C", "4a", 0, -0.0158, 0], ["C", "4a", -0.0003, 0.3504, 0.2111], ["C", "4a", 0.0689, 0.1451, 0.0711], ["C", "4a", 0.0693, 0.1975, 0.206], ["C", "4a", 0.1336, 0.3801, 0.2765], ["C", "4a", 0.2123, 0.4998, 0.4706], ["C", "4a", 0.2886, 0.0419, 0.2578], ["C", "4a", 0.3663, 0.1016, 0.6414], ["C", "4a", 0.4294, 0.2942, 0.6358], ["C", "4a", 0.4313, 0.3508, 0.5023], ["H", "4a", 0.0727, 0.3561, 0.0272], ["H", "4a", 0.0704, -0.0152, 0.2519], ["H", "4a", 0.1172, 0.0172, 0.0712], ["H", "4a", 0.197, 0.2701, 0.9555], ["H", "4a", 0.2183, 0.4385, 0.5659], ["H", "4a", 0.2385, -0.0113, 0.6829], ["H", "4a", 0.2623, 0.462, 0.4452], ["H", "4a", 0.2805, 0.0188, 0.8459], ["H", "4a", 0.307, 0.2685, 0.2584], ["H", "4a", 0.3829, 0.4776, 0.4549], ["H", "4a", 0.4261, 0.5052, 0.6806], ["H", "4a", 0.4285, 0.1409, 0.4542], ["H", "4a", 0.4994, 0.2642, 0.0383], ["H", "4a", 0.5005, 0.457, 0.9044], ["O", "4a", 0.0001, 0.4255, 0.7698], ["O", "4a", 0.1544, 0.3158, 0.3968], ["O", "4a", 0.162, 0.431, 0.7304], ["O", "4a", 0.3396, 0.0865, 0.0661], ["O", "4a", 0.3445, 0.1547, 0.7415]], "relaxed_in": "r²SCAN+rVV10", "before_relaxation": {"source": "a measured one from the Crystallography Open Database", "space_group": "Cc", "cell": {"a": 19.824, "b": 4.723, "c": 11.684, "beta": 107.14}, "sites": [["C", "4a", 0, 0.0005, 0], ["C", "4a", 0.0008, 0.3513, 0.2052], ["C", "4a", 0.067, 0.1533, 0.0701], ["C", "4a", 0.0682, 0.2039, 0.2002], ["C", "4a", 0.1311, 0.3781, 0.2687], ["C", "4a", 0.207, 0.4906, 0.4583], ["C", "4a", 0.2941, 0.0154, 0.251], ["C", "4a", 0.371, 0.1069, 0.6381], ["C", "4a", 0.4328, 0.2873, 0.6323], ["C", "4a", 0.4341, 0.3401, 0.5035], ["H", "4a", 0.0701, 0.3315, 0.0324], ["H", "4a", 0.0717, 0.021, 0.2373], ["H", "4a", 0.1074, 0.043, 0.0686], ["H", "4a", 0.1957, 0.3131, 0.9418], ["H", "4a", 0.2125, 0.4529, 0.5413], ["H", "4a", 0.2497, 0.0389, 0.696], ["H", "4a", 0.2502, 0.4471, 0.4407], ["H", "4a", 0.292, 0.0054, 0.8317], ["H", "4a", 0.3039, 0.2093, 0.2372], ["H", "4a", 0.393, 0.4463, 0.4611], ["H", "4a", 0.4279, 0.4695, 0.6654], ["H", "4a", 0.432, 0.1623, 0.4627], ["H", "4a", 0.4994, 0.3141, 0.0325], ["H", "4a", 0.5, 0.4775, 0.9184], ["O", "4a", 0.0014, 0.431, 0.7609], ["O", "4a", 0.151, 0.3184, 0.3853], ["O", "4a", 0.1592, 0.4469, 0.7249], ["O", "4a", 0.3446, 0.0738, 0.0666], ["O", "4a", 0.3496, 0.1638, 0.7335]]}}, "measured": ["Measured at 293 K: a = 19.824 Å, b = 4.723 Å, c = 11.684 Å and β = 107.14° (Jahangiri et al., Acta Crystallographica B, 2013; COD 2105506). The relaxed volume is 9.9% smaller. In the measured cell, the relaxed fractional coordinates put every atom but H within 0.16 Å of its measured place, and every H within 0.35 Å. A measured place of H is often rough, above all where it was found with X-rays, which hardly see H and put it too near the atom that it is bonded to."], "notes_on_the_results": {"notes": ["DFT reaches this structure both by itself and after a learned potential has taken the relaxation's first steps. No distortion of lower symmetry was looked for, except any that an order of spins or orbitals brings, so the crystal may be unstable against one.", "Its volume ends 10% smaller than in the measured structure from which it began. The calculation leaves out thermal and zero-point expansion.", "The strongest bonds, judged by their lengths, form separate C₁₀H₁₄O₅ groups, and the shortest contact between those is H–H at 2.28 Å. Between atoms other than H it is C–O at 3.02 Å.", "No moments survive from a start with parallel spins.", "The band gap is direct, at the zone-boundary point k = (0.5, 0.5, 0). The conduction bands are as low at a point near k = (0, 0.4, 0), to within 0.01 eV. Here k is in the reciprocal axes of the conventional cell."]}, "run_times": {"relaxation_and_ground_state": ["The learned potential PET-MAD, first guess at the structure, which DFT may not use (58 atoms): 30 s on 4 vCPUs (Intel Xeon).", "r²SCAN+rVV10 single point, 2 runs (58 atoms, spin-polarised): 9 s (24 k-points) and 15 s (25 k-points) on 16 vCPUs.", "r²SCAN+rVV10 relaxation, 3 runs (58 atoms): from 10 s (15 k-points, 11 steps) to 37 s (96 k-points, 2 steps) on 16 vCPUs, summing to 83 s.", "r²SCAN+rVV10 single point with band energies, 3 runs (58 atoms, 25 k-points): from 27 s (bands at 30 k-points) to 42 s (bands at 64 k-points) on 16 vCPUs (Intel Xeon), summing to 98 s.", "Together these used 57 vCPU-minutes."]}}